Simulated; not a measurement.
{"formula": "CaC2", "space_group": "I4/mmm", "property": "point defect", "of": {"defect": "Al on C's site"}, "method": {"name": "r²SCAN supercell at one k-point, searched from several starting structures in PBEsol, corrected for its size, and set against HSE06's band edges", "program": "VASP 6.6.1, with our DFT code for the band edges and the permittivity, and pydefect 0.10.1 for the correction", "known_error": "Twenty-four acceptors' levels were 0.26 eV from measured ones on average, and mostly too deep; formation energies were 0.5 eV off for Schottky and Frenkel pairs, nearly all in halides, and a like calculation of neutral oxygen vacancies was 0.8 eV off."}, "notes": ["Charges from +3 to −1 were calculated, in a supercell of 48 atoms whose images lie 10.0 Å apart. There, at one mean-value k-point, away from Γ, VASP relaxed 15 defect structures with PBEsol, and then, with r²SCAN, the best at each charge that the defect held. A relaxation stops, often at its first step in the second functional, once it is predicted to gain under 4 meV more in the first or 8 meV in the second, and that gain is counted. One that runs out of steps may have up to 50 meV left. The size correction (after Kumagai and Oba) uses a static permittivity of 7.4 to 10.3 by axis.", "The remaining notes are on the crystal's structure and ground state.", "The gap in r²SCAN is typically 20 to 30% too narrow, by our tests."], "caution": "Some of these results are doubtful; see the notes after them.", "values": {"host_band_gap_eV": 2.61, "stable_charges": [3, 2], "further_charges_may_be_stable": true, "transition_levels": [{"charges": "+3/+2", "above_valence_band_eV": null, "below_conduction_band_eV": null}], "formation_energy_with_fermi_level_at_valence_band_top_eV": {"+3": -4.99, "+2": null}, "formation_energy_with_fermi_level_in_mid_gap_eV": -1.07, "growth_for_these_energies": {"favours_the_defect": "most", "chemical_potentials_from_elements_at_0_K_eV": {"Al": -0.54, "C": 0.0}, "in_equilibrium_with": ["the phases into which the crystal would decompose, in its place", "elemental C", "solid Ca₂C₃ from our own calculations", "solid CaAl₂C₂ (structure by analogy)"]}}, "structure": {"cell": {"a": 3.866, "c": 6.393}, "sites": [["Ca", "2a", 0, 0, 0], ["C", "4e", 0, 0, 0.4021]], "relaxed_in": "r²SCAN", "starting_structure": "a calculated one from the Materials Project"}, "ground_state": {"method": "r²SCAN", "program": "our DFT code", "energy_above_hull_meV_per_atom": 94, "magnetic_order": "none"}, "notes_on_the_results": {"notes": ["Aligned by the mean electrostatic potential, HSE06's valence-band top lies 0.65 eV below r²SCAN's, and its conduction-band bottom 0.29 eV above r²SCAN's, whose gap is 1.67 eV with the supercell's settings. Unless it is said below, a deep level stays put while those edges move, so its depth changes by that edge's shift.", "The level (+3/+2) isn't settled: at a charge of +2, its electron might trap itself in so polar a crystal, and no distortion that would trap it was calculated. It isn't known whether the defect can turn negative.", "At a charge of +3, it has 4 C at 1.90 to 2.00 Å, where C had 1 C at 1.25 Å, and lies 1.6 Å off the site, and one C atom has moved 1.9 Å off its site.", "At a charge of +1 it or the atoms near it can rearrange, but the best such structure that was found misses being stable by 0.27 eV where it comes nearest: it has 4 C at 1.86 to 2.04 Å, where C had 1 C at 1.25 Å, and lies 1.2 Å off the site, and 3 C atoms have moved 0.7 to 0.9 Å towards the defect's site.", "These energies put the crystal 94 meV per atom above its competing phases of other formulas, so it is taken as level with them, which narrows the chemical potentials' range or fixes them.", "At a charge of +3 and +1 at least one starting structure didn't settle, or rearranged the whole cell, and is left out.", "Where this defect's charge is +3, an atom has left its site, or a carrier lies some way off, so the defect has no clear centre. The size correction's point charge is then put at whichever of several places, among the defect's parts, makes the correction largest. One point charge describes so extended a defect only roughly, so that energy and its levels are less sure.", "These further numbers aren't settled. A state at a charge of +2 isn't counted, since a carrier might trap itself more deeply. If it is counted, then by r²SCAN's own states, at +3, +2 and +1, the metastable (+2/+1) lies 0.81 eV below the conduction-band bottom, (+3/+1) lies 0.12 eV below the conduction-band bottom and (+3/+2) lies 0.58 eV inside the conduction band.", "Whether a charge more negative than +2 is stable isn't known, since that turns on an energy that this method can't give.", "These numbers aren't settled, and are only for information. With the Fermi level at the valence-band top, the formation energy came out at −2.63 eV or less at a charge of +2, −0.27 eV or less at +1 and 2.27 eV or less at 0. A bound isn't a run's energy, but that of the next charge with a weakly bound carrier added.", "With the Fermi level less than 1.66 eV above the valence-band top its energy is below zero, so it would form until it had pushed the Fermi level back. No growth is in equilibrium with so unstable a crystal. Its own atoms' chemical potentials are on average 0.09 eV higher than those that are used, and one element's may be many times that, which would shift the formation energies, but not the levels. The supercell's shape and volume were held, and the strain around this Al reaches its images, so the formation energies may be too high or too low.", "The size correction reaches 2.5 eV, so the energy at a charge of +3 is less sure. Only the nearest neighbours are listed, so longer bonds may be left out. HSE06 often makes so wide a gap too narrow, by a few tenths of an eV or, in the widest, by over 2 eV, so levels may lie further from one edge or both than is given, and one just inside the true gap may be missed. The edges' error also passes into the formation energies of charged states, and of those with a shallow or localised carrier.", "Another form of this crystal is 4 meV per atom lower, so this one may be unstable to a distortion that this supercell can't hold."]}, "run_times": {"this_property": ["Our DFT code, r²SCAN single point (3 atoms, 200 k-points): 4 s on 4 vCPUs (AMD EPYC).", "Our DFT code, HSE06 single point with band energies (3 atoms, 6×6×6 k-mesh, bands at 3 k-points): 11 s on 16 vCPUs (AMD EPYC).", "Our DFT code, r²SCAN single point with band energies (3 atoms, 432 k-points, bands at 4 k-points): 4 s on 4 vCPUs (AMD EPYC).", "Our DFT code, r²SCAN DFPT Γ-point phonons, permittivity and Born charges with their ground state (3 atoms, 7×7×7 k-mesh, further k-points of its own for the field's response): 14 s on 4 vCPUs (AMD EPYC).", "pydefect, finite-size charge corrections, 20 runs: 2 to 3 s each on 4 vCPUs (AMD EPYC), summing to 50 s.", "Its runs, timed or not, include those on the perfect crystal, and any on an element, but not those behind its hull of competing phases."]}}